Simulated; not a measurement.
{"formula": "GeO2", "space_group": "P4_2/mnm", "property": "core-level binding energy in X-ray photoemission", "of": {"line": "O 1s"}, "method": {"name": "HSE06 without the valence electrons' spin–orbit coupling, with a core electron taken out of one atom in a supercell of 48 atoms, and the valence electrons relaxed (ΔSCF)", "program": "dft", "known_error": "In our tests without moments, this calculation in HSE06 missed 25 measured lines of B to Ti by 0.45 eV on average, mostly on the low side."}, "notes": ["The hole leaves the supercell charged. The DFT code adds 0.68 eV for its periodic images, with the electrons' permittivity of 3.9 to 4.2 that it gives in r²SCAN.", "Counted from the valence band's top, an energy tells as much of that top as of the atom's charge, and a spectrum that is counted from the Fermi level would lie higher.", "The energies are the calculation's own, with no measured line to set their scale. In the supercell, the DFT code's search for a lower state of the electrons was off. Satellites, vibrations and surfaces are left out.", "The remaining notes are on the crystal's structure and ground state.", "The gap in r²SCAN is typically 20 to 30% too narrow, by our tests."], "values": {"binding_energy_from_the_valence_band_top_eV": 527.77, "counted_from": "the valence band's top"}, "structure": {"cell": {"a": 4.411, "c": 2.87}, "sites": [["Ge", "2a", 0, 0, 0], ["O", "4f", 0.306, 0.306, 0]], "relaxed_in": "r²SCAN", "starting_structure": "a measured one from the Crystallography Open Database"}, "ground_state": {"method": "r²SCAN", "program": "dft", "energy_above_hull_meV_per_atom": 0, "magnetic_order": "none"}, "notes_on_the_results": {"notes": ["The same calculation in plain r²SCAN gives 529.33 eV. Part of that difference is the core's own, and alike in all of the element's crystals."]}, "run_times": {"this_property": ["HSE06 single point (6 atoms, 64 k-points): 5 s on 16 vCPUs (AMD EPYC).", "r²SCAN DFPT permittivity and Born charges with their ground state (6 atoms, 320 k-points, further k-points of its own for the field's response): 11 s on 4 vCPUs (AMD EPYC).", "pydefect, image-charge correction: 2 s on 4 vCPUs (Intel Xeon).", "HSE06 ΔSCF core-level binding energy from a ground state and a spin-polarised core-hole run (48 atoms, 2×2×2 k-mesh): 5.3 min on 16 vCPUs (AMD EPYC).", "r²SCAN single point (6 atoms, 64 k-points): 4 s on 4 vCPUs (AMD EPYC).", "r²SCAN ΔSCF core-level binding energy from a ground state and a spin-polarised core-hole run (48 atoms, 2×2×2 k-mesh): 20 s on 16 vCPUs (AMD EPYC).", "Together these used 93 vCPU-minutes."]}}